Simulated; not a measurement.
{"formula": "BaNdCuO2(BO3)", "space_group": "P4bm", "property": "phonon spectrum", "method": {"name": "harmonic phonons by finite displacements in r²SCAN", "program": "Our DFT code for the forces and phonopy 4.13 for the interpolation, with our own scripts for the force constants and sums", "known_error": "In our tests of r²SCAN on magnetic insulators, mostly with a U, the highest optical frequency at Γ, without any longitudinal shift, was typically 1% from the measured one and at worst 35% (17 crystals), and the entropy, which lacks the spins' part, up to 22% too low (4)."}, "notes": ["The force constants are from frozen waves at 6 distinct wavevectors, on a superlattice that is at least 11 Å across.", "The LO–TO splitting is from Born charges and ε∞ found by perturbation theory in our DFT code with PBEsol+U, on the crystal as relaxed in PBEsol+U, with a U of 7 eV on Cu, so the longitudinal modes and the highest frequency are less sure than the rest.", "The optical frequencies at Γ are without the shift of the longitudinal modes.", "The sums over the modes are given whether or not the crystal survives to each temperature, and leave out anharmonicity, thermal expansion and the spins' part.", "The sums also lack the part of the 4f electrons that are held in the core.", "An instability between the calculated wavevectors could be missed, as could a weak one to a uniform strain.", "The Debye temperature is that of a Debye spectrum with the same mean frequency, and can lie far from the usual one, which rests on the sound waves.", "The dispersion's lines are in the reciprocal axes of the conventional cell, and run from Γ up to the wave that doubles the primitive cell. A point with * is interpolated, which is least sure for the lowest branches, and can make a real mode imaginary. At ζ = 0 the longitudinal modes have their shift for that direction.", "Our tests of these vibrations against measurement had no crystal with a partly filled 4f shell in the core.", "The remaining notes are on the crystal's structure and ground state.", "Nd is calculated as trivalent, with its 4f electrons held in the core, so their moment and levels are left out. Its PAW file is pslibrary's, regenerated with an added f projector that was set by agreement with VASP.", "r²SCAN can choose the wrong magnetic order, or give one to a crystal that really has none."], "caution": "The crystal's structure or ground state is in some doubt; see the notes after the results.", "structure": {"cell": {"a": 5.519, "c": 7.502}, "sites": [["Ba", "2a", 0, 0, 0], ["Nd", "2a", 0, 0, 0.4936], ["Cu", "2b", 0.5, 0, 0.2706], ["B", "2b", 0.5, 0, 0.7592], ["O", "2b", 0.5, 0, 0.9438], ["O", "4c", 0.1553, 0.6553, 0.6711], ["O", "4c", 0.2524, 0.7524, 0.287]], "relaxed_in": "r²SCAN", "starting_structure": "a calculated one from the Materials Project"}, "values": {"has_imaginary_modes": false, "highest_frequency_cm-1": 1324, "optical_frequencies_at_gamma_cm-1": [69, 75, 75, 98, 98, 121, 127, 127, 140, 152, 152, 155, 158, 158, 158, 177, 183, 205, 205, 216, 216, 229, 244, 271, 271, 283, 288, 288, 296, 296, 355, 355, 368, 378, 408, 484, 542, 551, 551, 553, 579, 594, 594, 727, 727, 914, 922, 1204, 1245, 1245, 1250], "highest_longitudinal_frequency_at_gamma_cm-1": 1318, "frequencies_at_zone_boundary_cm-1": {"Z": [49, 49, 61, 61, 84, 84, 87, 93, 122, 128, 128, 131, 153, 153, 156, 158, 158, 165, 178, 183, 206, 206, 213, 213, 242, 275, 275, 278, 288, 288, 297, 297, 312, 354, 354, 379, 399, 441, 477, 550, 551, 551, 553, 570, 594, 594, 727, 727, 915, 922, 1204, 1245, 1245, 1324], "X": [64, 64, 80, 80, 98, 98, 116, 116, 119, 119, 136, 136, 158, 158, 162, 162, 193, 193, 204, 204, 216, 216, 232, 232, 250, 250, 261, 261, 279, 279, 303, 303, 316, 316, 357, 357, 441, 441, 459, 459, 544, 544, 587, 587, 600, 600, 737, 737, 917, 917, 1215, 1215, 1263, 1263], "M": [73, 73, 79, 79, 103, 103, 103, 103, 113, 113, 150, 150, 156, 156, 171, 171, 187, 187, 205, 205, 227, 227, 250, 250, 267, 267, 280, 280, 300, 300, 305, 305, 322, 322, 344, 344, 416, 416, 507, 507, 534, 534, 557, 557, 604, 604, 732, 732, 918, 918, 1208, 1208, 1266, 1266], "R": [76, 76, 88, 88, 102, 102, 111, 111, 114, 114, 129, 129, 152, 152, 166, 166, 202, 202, 208, 208, 221, 221, 229, 229, 236, 236, 259, 259, 284, 284, 303, 303, 313, 313, 369, 369, 432, 432, 458, 458, 547, 547, 581, 581, 601, 601, 736, 736, 917, 917, 1219, 1219, 1263, 1263], "A": [80, 80, 81, 81, 103, 103, 106, 106, 116, 116, 143, 143, 146, 146, 180, 180, 187, 187, 212, 212, 223, 223, 238, 238, 262, 262, 288, 288, 299, 299, 302, 302, 339, 339, 342, 342, 411, 411, 512, 512, 534, 534, 550, 550, 605, 605, 731, 731, 918, 918, 1210, 1210, 1264, 1264]}, "dispersion_cm-1": {"(ζ, 0, 0)": {"ζ = 0": [0, 0, 0, 69, 75, 79, 98, 98, 121, 127, 127, 140, 152, 152, 155, 158, 159, 163, 177, 183, 205, 208, 216, 229, 244, 251, 271, 271, 283, 288, 288, 296, 305, 355, 368, 378, 397, 408, 484, 542, 551, 553, 579, 582, 594, 598, 727, 741, 914, 922, 1204, 1245, 1250, 1267], "ζ = 1/4*": [40, 47, 70, 84, 87, 89, 98, 108, 119, 125, 137, 138, 143, 153, 160, 165, 170, 176, 182, 206, 210, 214, 222, 229, 246, 258, 273, 273, 275, 278, 289, 293, 308, 341, 362, 371, 407, 420, 472, 519, 544, 546, 581, 588, 596, 599, 730, 741, 914, 921, 1206, 1235, 1252, 1268], "ζ = 1/2": [64, 64, 80, 80, 98, 98, 116, 116, 119, 119, 136, 136, 158, 158, 162, 162, 193, 193, 204, 204, 216, 216, 232, 232, 250, 250, 261, 261, 279, 279, 303, 303, 316, 316, 357, 357, 441, 441, 459, 459, 544, 544, 587, 587, 600, 600, 737, 737, 917, 917, 1215, 1215, 1263, 1263]}, "(ζ, ζ, 0)": {"ζ = 0": [0, 0, 0, 69, 75, 79, 98, 98, 121, 127, 127, 140, 152, 152, 155, 158, 159, 163, 177, 183, 205, 208, 216, 229, 244, 251, 271, 271, 283, 288, 288, 296, 305, 355, 368, 378, 397, 408, 484, 542, 551, 553, 579, 582, 594, 598, 727, 741, 914, 922, 1204, 1245, 1250, 1267], "ζ = 1/4*": [54, 68, 71, 85, 95, 96, 108, 115, 117, 124, 126, 141, 148, 155, 164, 167, 168, 184, 196, 210, 221, 224, 231, 240, 244, 255, 264, 279, 281, 289, 293, 294, 302, 348, 357, 361, 404, 432, 459, 536, 540, 544, 561, 581, 599, 601, 732, 738, 915, 921, 1206, 1226, 1255, 1269], "ζ = 1/2": [73, 73, 79, 79, 103, 103, 103, 103, 113, 113, 150, 150, 156, 156, 171, 171, 187, 187, 205, 205, 227, 227, 250, 250, 267, 267, 280, 280, 300, 300, 305, 305, 322, 322, 344, 344, 416, 416, 507, 507, 534, 534, 557, 557, 604, 604, 732, 732, 918, 918, 1208, 1208, 1266, 1266]}, "(0, 0, ζ)": {"ζ = 0": [0, 0, 0, 69, 75, 75, 98, 98, 127, 127, 136, 140, 152, 152, 158, 158, 159, 177, 179, 183, 205, 205, 216, 216, 244, 271, 271, 283, 288, 288, 296, 296, 302, 355, 355, 368, 400, 442, 484, 542, 551, 551, 553, 579, 594, 594, 727, 727, 914, 922, 1204, 1245, 1245, 1318], "ζ = 1/4*": [30, 30, 57, 70, 70, 78, 92, 92, 127, 127, 134, 136, 152, 152, 158, 158, 162, 168, 177, 183, 206, 206, 214, 214, 243, 273, 273, 280, 288, 288, 296, 296, 307, 355, 355, 373, 400, 441, 481, 545, 551, 551, 553, 575, 594, 594, 727, 727, 914, 922, 1204, 1245, 1245, 1321], "ζ = 1/2": [49, 49, 61, 61, 84, 84, 87, 93, 122, 128, 128, 131, 153, 153, 156, 158, 158, 165, 178, 183, 206, 206, 213, 213, 242, 275, 275, 278, 288, 288, 297, 297, 312, 354, 354, 379, 399, 441, 477, 550, 551, 551, 553, 570, 594, 594, 727, 727, 915, 922, 1204, 1245, 1245, 1324]}}, "density_of_states": {"bin_width_cm-1": 100, "percent_of_modes": [11, 24, 23, 9, 6, 10, 2, 4, 0, 4, 0, 0, 7, 0]}, "mean_frequency_cm-1": 382, "mean_frequency_by_element_cm-1": {"Ba": 102, "Nd": 142, "Cu": 216, "B": 881, "O": 419}, "debye_temperature_of_the_mean_frequency_K": 732, "widest_gap_cm-1": 282, "branch_groups": [{"branches": 46, "range_cm-1": [0, 605], "kinetic_energy_percent": {"O": 58, "Ba": 13, "Cu": 13, "Nd": 13}}, {"branches": 2, "range_cm-1": [727, 741], "kinetic_energy_percent": {"B": 76, "O": 24}}, {"branches": 2, "range_cm-1": [914, 922], "kinetic_energy_percent": {"O": 100}}, {"branches": 4, "range_cm-1": [1204, 1324], "kinetic_energy_percent": {"B": 74, "O": 26}}], "zero_point_energy_meV_per_atom": 71.0, "vibrational_free_energy_meV_per_atom": {"50 K": 71, "100 K": 69, "200 K": 58, "298 K": 39, "600 K": -54, "1000 K": -231}, "vibrational_entropy_J_per_K_mol_atoms": {"50 K": 1.7, "100 K": 6.1, "200 K": 14.8, "298 K": 21.7, "600 K": 36.3, "1000 K": 48.3}, "isochoric_heat_capacity_J_per_K_mol_atoms": {"50 K": 3.8, "100 K": 9.4, "200 K": 15.7, "298 K": 18.8, "600 K": 22.6, "1000 K": 24.0}, "isochoric_specific_heat_at_298_K_J_per_g_K": 0.388, "mean_on_site_force_constant_N_per_m": {"Ba": 99, "Nd": 206, "Cu": 212, "B": 593, "O": 228}, "rms_displacement_along_one_axis_at_298_K_Å": {"Ba": 0.084, "Nd": 0.065, "Cu": 0.07, "B": 0.074, "O": 0.092}, "rms_displacement_along_one_axis_at_0_K_Å": {"Ba": 0.037, "Nd": 0.031, "Cu": 0.039, "B": 0.053, "O": 0.06}, "rms_displacement_by_axis_at_298_K_Å": {"Ba": {"c": 0.09, "perpendicular to c": 0.081}, "Nd": {"c": 0.069, "perpendicular to c": 0.063}, "Cu": {"c": 0.086, "perpendicular to c": 0.061}, "B": {"c": 0.075, "perpendicular to c": 0.074}, "O": {"c": 0.101, "perpendicular to c": 0.087}}}, "ground_state": {"method": "r²SCAN", "program": "our DFT code", "energy_above_hull_meV_per_atom": 0, "magnetic_order_without_4f_moments": "antiferromagnetic"}, "notes_on_the_results": {"notes": ["The zone's boundary is listed only where a wave doubles the cell. The softest mode there has 43% of its kinetic energy on Nd, 20% on O, 19% on Ba and 17% on Cu, and moves the atoms mostly perpendicular to c.", "The forces are those of its calculated antiferromagnetic order at 0 K.", "The remaining notes are on the crystal's structure and ground state.", "Without a U, the gap in r²SCAN of a compound with moments on an open d shell can be several times too narrow."]}, "run_times": {"this_property": ["Our DFT code, r²SCAN single point, 74 runs (spin-polarised): from 34 s (18 atoms, 256 k-points) to 3.0 min (36 atoms, 128 k-points) on 16 vCPUs, summing to 2.1 h.", "Our DFT code, PBEsol+U single point, 4 runs (18 atoms, 36 k-points, spin-polarised): from 21 s (light settings) to 39 s on 4 vCPUs (AMD EPYC), summing to 1.9 min.", "Our DFT code, PBEsol+U single point (18 atoms, 245 k-points, spin-polarised): 39 s on 16 vCPUs (AMD EPYC).", "Our DFT code, PBEsol+U search for the lowest filling of the orbitals, 2 runs (18 atoms, 18 k-points, spin-polarised, light settings): 16 to 22 s each on 4 vCPUs (AMD EPYC).", "Our DFT code, PBEsol+U relaxation (18 atoms, 36 k-points, spin-polarised, 9 steps): 3.2 min on 4 vCPUs (AMD EPYC).", "Our DFT code, PBEsol+U single point with band energies, 2 runs (18 atoms, 245 k-points, spin-polarised): 38 s (bands at 31 k-points) and 67 s (bands at 121 k-points) on 16 vCPUs (AMD EPYC).", "Our DFT code, PBEsol+U DFPT permittivity and Born charges with their ground state (18 atoms, 96 k-points, 384-point k-mesh for the field's response in a reduced basis, spin-polarised): 4.1 min on 16 vCPUs (AMD EPYC).", "phonopy, phonon spectrum and thermal properties from given force constants (18 atoms): 4 s on 4 vCPUs (AMD EPYC).", "phonopy, phonon density of states from given force constants (18 atoms): 3 s on 4 vCPUs (AMD EPYC).", "phonopy, phonon dispersion from given force constants (18 atoms): 2 s on 4 vCPUs (AMD EPYC).", "Together these used 36 vCPU-hours."]}}